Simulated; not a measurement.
{"material": "amorphous W₅₀B₄₀Ta₁₀", "nominal_atomic_percent": {"B": 40.0, "Ta": 10.0, "W": 50.0}, "how_its_cells_were_made": "The learned potential PET-MAD-S 1.6 cooled 6 melts of about 100 atoms (starting temperature 4500 K) at 120 K/ps, with its pressure corrected to DFT's, to 45% of their starting temperature, and then to 300 K in a few ps. VASP, in r²SCAN at one k-point, without spin, then relaxed each glass's atoms and volume at 0 K. So fast a quench leaves more disorder than a real glass has, and the composition may really crystallise or unmix.", "cell": "Number 6 of 6. One cell's values scatter about the glass's.", "atoms_in_the_cell": {"B": 40, "Ta": 10, "W": 50}, "structure": {"method": "A learned potential's quench, relaxed in r²SCAN by VASP.", "cubic_cell_side_angstrom": 10.721, "positions_angstrom": {"B": [[10.42, 7.34, 10.08], [2.48, 7.49, 2.82], [1.46, 6.63, 6.5], [5.06, 9.41, 4.38], [8.62, 5.48, 2.97], [9.82, 3.33, 4.7], [0.74, 2.34, 7.42], [1.08, 4.6, 10.18], [3.52, 5.98, 8.81], [4.21, 8.47, 9.5], [5.35, 6.29, 4.1], [2.24, 0.77, 4.6], [8.97, 8.8, 2.34], [10.55, 10.62, 9.56], [9.11, 4.11, 6.04], [4.16, 3.21, 7.37], [7.41, 0.8, 3.88], [9.61, 10.45, 1.95], [6.91, 10.36, 10.47], [4.59, 3.84, 1.93], [9.68, 10.52, 6.57], [7.72, 3.93, 3.29], [8.55, 3.3, 9.68], [0.23, 10.34, 0.72], [2.97, 0.84, 1.6], [10.33, 5.6, 2.57], [5.94, 5.59, 6.45], [2.74, 8.44, 1.41], [5.49, 4.1, 7.04], [0.26, 7.72, 5.86], [9.94, 5.08, 4.65], [4.72, 0.72, 2.1], [0.14, 2.43, 1.28], [2.67, 4.14, 4.66], [2.72, 5.15, 10.15], [5.98, 0.76, 0.76], [5.71, 3.83, 0.6], [7.34, 6.7, 6.97], [3.2, 9.99, 8.98], [6.96, 8.47, 7.52]], "Ta": [[9.09, 1.9, 7.64], [1.59, 8.79, 10.21], [6.66, 1.95, 9.59], [8.93, 1.24, 0.24], [3.71, 10.32, 6.23], [3.52, 5.41, 6.54], [5.32, 3.9, 4.62], [0.74, 3.69, 3.29], [6.36, 5.47, 2.13], [7.55, 4.45, 7.74]], "W": [[1.33, 6.28, 8.71], [0.07, 2.67, 9.68], [2.72, 2.35, 6.02], [8.15, 10.21, 8.42], [2.99, 8.11, 7.62], [10.6, 8.69, 8.05], [6.39, 2.34, 2.33], [3.18, 9.97, 3.21], [1.31, 0.23, 7.82], [2.13, 3.43, 1.0], [3.36, 2.4, 3.2], [9.15, 1.92, 2.97], [0.09, 1.48, 5.42], [5.91, 1.84, 6.98], [0.59, 8.75, 2.32], [7.05, 5.2, 10.28], [1.8, 0.9, 10.49], [6.84, 10.23, 5.69], [0.94, 0.77, 2.63], [4.82, 4.22, 9.25], [0.86, 4.24, 6.29], [1.23, 6.16, 1.09], [7.75, 2.56, 5.18], [4.23, 9.94, 0.44], [3.93, 1.32, 8.59], [9.15, 4.0, 1.28], [9.83, 6.1, 6.78], [9.22, 10.22, 4.18], [6.45, 7.99, 0.25], [3.21, 7.82, 4.98], [8.31, 7.29, 8.89], [7.19, 7.91, 3.46], [9.77, 5.22, 9.6], [8.72, 8.42, 6.18], [7.6, 5.63, 4.95], [3.48, 5.41, 3.01], [2.33, 3.45, 8.67], [5.64, 7.76, 5.85], [5.21, 1.0, 4.39], [9.67, 7.35, 3.98], [5.5, 9.86, 8.41], [0.96, 9.66, 5.3], [9.17, 9.2, 0.02], [5.55, 6.87, 8.48], [1.23, 6.2, 4.28], [7.21, 10.23, 2.08], [3.95, 6.82, 0.22], [4.78, 7.93, 2.53], [8.97, 6.79, 1.13], [4.3, 2.16, 0.36]]}}, "density": {"method": "The volume that VASP's r²SCAN gave after the learned potential's quench.", "known_error": "Against 31 measured amorphous metals it was 3% high on average, and its root-mean-square error in a change was 9%.", "g_per_cm3": 15.4}, "resistivity": {"method": "Calculated by the Kubo–Greenwood formula, in r²SCAN without spin, by our plane-wave PAW DFT code, at 500 eV on a shifted 3×3×3 mesh. The formula's delta function is broadened to a half-width of 0.1 eV at 1/e of its height. The conductivity is averaged over the axes. The structure is VASP's relaxed one, with no thermal motion, so the temperature enters only by the Fermi function. Spin–orbit coupling, localisation beyond the cell, and a real sample's impurities, voids and surfaces are left out.", "known_error": "It narrowly missed our bar on 93 measured amorphous metals with under 40% of Mn, Fe and Co. It was about 10% low on average, and the root-mean-square error of the logarithm was 26% (32% among films), against 53% for one constant. By a split made afterwards, the 71 that are based on transition metals give 21% against 28%, with 83% of clearly different pairs in the right order, where our bar is 85%. All ten that measure over 300 µΩ cm came out at 0.4 to 0.7 of that. Only one of the 93 held nitrogen, and none was a boride or phosphide of an early transition metal.", "at_300_k_microohm_cm": 141.0, "at_other_broadenings_microohm_cm": {"0.05 eV": 147.0, "0.2 eV": 153.0, "0.4 eV": 152.0}, "notes_on_the_results": {"cautions": ["Among the checked alloys that were calculated at 100 to 200 µΩ cm, one constant did as well as this method (22%), so a small difference from another such alloy may not be real."]}}, "density_of_states": {"method": "Our sums over the same levels, in r²SCAN without spin, by our plane-wave PAW DFT code, each broadened by exp(−x²/s²) with s = 0.15 eV, and counting both spins.", "known_error": "It wasn't checked against measurements. A measured Sommerfeld coefficient is larger than the bare one, by the electrons' coupling to vibrations and spins.", "at_the_fermi_level_per_ev_and_atom": 0.42}, "run_times": ["r²SCAN ground state and Kubo–Greenwood sums in our DFT code (100 atoms): 138 s on 16 vCPUs (AMD EPYC)."]}